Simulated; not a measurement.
{"formula": "K3GaTe3", "space_group": "P2_1/c", "property": "surface energy and band edges", "of": {"face": "(0 1 0)", "termination": "KTe, with KTe at 1.04 Å and K at 1.26 Å beneath it as cut"}, "method": {"name": "r²SCAN+rVV10 on a slab, with HSE06 for the band edges that are marked so", "program": "dft", "known_error": "In our tests on ten faces, ionisation energies were on average 0.4 eV off in HSE06 and 0.8 in r²SCAN, and up to 1.1 and 1.7 too low (MgO), and seven faces' affinities 0.3 and 0.4 eV off on average, and up to 0.9 and 1.2; the surface energy is untested."}, "notes": ["The cut breaks 13.1 K–Te (3.52 to 4.00 Å) bonds per nm², for the two new faces together.", "The slab is bare and stoichiometric. A learned potential (PET-OMat) chose its cut and starting positions, from which r²SCAN+rVV10 relaxed it, with its middle held. A reconstruction may have been missed.", "The remaining notes are on the crystal's structure and ground state.", "The gap in r²SCAN+rVV10 is typically 20 to 30% too narrow, by our tests.", "With spin–orbit coupling a gap in r²SCAN+rVV10 is usually too narrow, so it needn't be nearer the real one than the gap without."], "caution": "Some of these results are doubtful; see the notes after them.", "structure": {"cell": {"a": 8.566, "b": 13.507, "c": 11.19, "beta": 127.26}, "sites": [["K", "4e", 0.1214, 0.1876, 0.4106], ["K", "4e", 0.3357, 0.5948, 0.1012], ["K", "4e", 0.3585, 0.6117, 0.5241], ["Ga", "4e", 0.066, 0.5659, 0.6664], ["Te", "4e", 0.1354, 0.0596, 0.7309], ["Te", "4e", 0.1656, 0.1116, 0.13], ["Te", "4e", 0.3604, 0.6888, 0.8177]], "relaxed_in": "r²SCAN+rVV10", "starting_structure": "a calculated one from the Materials Project", "slab": {"atoms": 56, "thickness_A": 27.0, "surface_cell": {"a": 8.57, "b": 9.08, "gamma": 78.6}}}, "values": {"surface_energy_J_per_m2": 0.26, "ionisation_energy_eV": 4.56, "electron_affinity_eV": 2.72, "ionisation_energy_hse06_eV": 4.81, "electron_affinity_hse06_eV": 2.48, "gap_at_face_eV": 1.84, "tensile_surface_stress_averaged_over_directions_N_per_m": -0.1, "outer_atoms_move_out_from_slab_middle_A": {"Te": -0.29, "K": -0.26}}, "ground_state": {"method": "r²SCAN+rVV10", "program": "dft", "energy_above_hull_meV_per_atom": 5, "magnetic_order": "none"}, "notes_on_the_results": {"notes": ["The values leave out spin–orbit coupling, which takes the crystal's gap from 1.84 to 1.71 eV, and can move both band edges.", "Another cut of this face, which the learned potential puts about as low or lower, wasn't calculated to the end or failed a check.", "The remaining notes are on the crystal's structure and ground state.", "The crystal lies 5 meV per atom above another structure of this formula, one from Alexandria in space group Cmce.", "The ground state's band edges weren't searched for again with spin–orbit coupling, so its gap with that may be too wide."]}, "run_times": {"this_property": ["The learned potential PET-OMat, first guess at the structure, which DFT may not use (28 atoms): 13 s on 4 vCPUs (Intel Xeon).", "The learned potential PET-OMat, screening and relaxations of candidate slabs, 4 runs: from 67 s (at most 128 atoms, 1 face) to 16 min (at most 128 atoms, 13 faces) on 16 vCPUs (AMD EPYC), summing to 27 min.", "r²SCAN+rVV10 relaxation in a fixed cell, 8 runs (cell with vacuum): from 27 s (28 atoms, 4 k-points, 6 steps) to 2.1 min (84 atoms, 4 k-points, 5 steps) on 16 vCPUs (Intel Xeon), summing to 8.8 min.", "r²SCAN+rVV10 single point, 13 runs: from 15 s (28 atoms, 24 k-points) to 2.4 min (84 atoms, 6 k-points, cell with vacuum) on 16 vCPUs, summing to 10 min.", "r²SCAN+rVV10 single point (28 atoms, 4 k-points, cell with vacuum): 63 s on 4 vCPUs (Intel Xeon).", "r²SCAN+rVV10 single point with band energies, 4 runs: from 18 s (28 atoms, 12 k-points, bands at 1 k-point) to 4.4 min (84 atoms, 6 k-points, bands at 17 k-points, cell with vacuum) on 16 vCPUs (Intel Xeon), summing to 12 min.", "r²SCAN+rVV10 single point with band energies (28 atoms, 8 k-points, bands at 1 k-point): 52 s on 4 vCPUs (Intel Xeon).", "HSE06 single point with band energies (28 atoms, 6 k-points, bands at 1 k-point): 19 s on 32 vCPUs (Intel Xeon).", "HSE06 single point, 3 runs (cell with vacuum): from 2.0 min (28 atoms, 4 k-points) to 4.2 min (56 atoms, 2 k-points) on 16 vCPUs (Intel Xeon), summing to 8.5 min.", "Together these used 18 vCPU-hours.", "These runs were for 5 cuts of its faces together."]}}